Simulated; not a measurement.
{"formula": "LiErGe", "space_group": "P-62m", "property": "Seebeck coefficient against doping and temperature", "of": {"carriers": "electrons"}, "method": {"name": "Boltzmann equation at a constant relaxation time, on r²SCAN's bands with spin–orbit coupling", "program": "VASP 6.6.1 and BoltzTraP2 26.3.1", "known_error": "In our tests on six undoped semimetals at 300 K, it had the wrong sign in four, and missed the measured coefficients by 9 to 177 μV/K. In later tests with our DFT code on ScAs and WSi₂, whose bands overlap by over 1 eV, it had the right signs, and missed their small coefficients by up to 7 μV/K. Our only test on a doped crystal whose bands overlap by over 0.1 eV in r²SCAN was Cu₃SbSe₄, which is really a semiconductor, and there it missed measured coefficients by up to 340 μV/K."}, "notes": ["The bands are VASP's, with its own PAW files, since our DFT code can't give spin–orbit coupling with the PAW files that we made to hold 4f in the core. So their gap without the coupling can differ from the ground state's.", "BoltzTraP2 interpolated the bands from 363 k-points that symmetry leaves distinct, and misses further points near the edges by about 2 meV.", "Each mass is that of one parabolic band with as many electrons and the same conductivity or Seebeck coefficient. Those are of the electrons alone, and count the undoped crystal's own among them.", "The values without an axis are for grains of all orientations side by side.", "While one sign of carrier conducts, the coefficient depends on how the relaxation time changes with energy, and not on its length. The second set of values has scattering in proportion to the density of states, which in doped crystals missed measurements by more, nearly always falling short, and sometimes had the wrong sign. Among undoped semimetals it had the measured sign in CoSi, NbP, NbAs, TaAs and ScAs, but on r²SCAN's bands not in Fe₂VAl.", "Doping only moves the Fermi level in the static crystal's bands, which is crude at 10²¹ per cm³. Phonon drag and polarons are left out, and whether the crystal can be so doped or so heated isn't calculated.", "The remaining notes are on the crystal's structure and ground state.", "Er is calculated as trivalent, with its 4f electrons held in the core, so their moment and levels are left out. Its PAW file is pslibrary's, regenerated with an added f projector that was set by agreement with VASP."], "caution": "Some of these results are doubtful; see the notes after them.", "structure": {"cell": {"a": 6.989, "c": 4.195}, "sites": [["Li", "3f", 0.2332, 0, 0], ["Er", "3g", 0.5763, 0, 0.5], ["Ge", "1b", 0, 0, 0.5], ["Ge", "2c", "1/3", "2/3", 0]], "relaxed_in": "r²SCAN", "starting_structure": "a calculated one from the Materials Project"}, "values": {"net_doping_per_cm3": [1e+18, 1e+19, 1e+20, 1e+21], "seebeck_coefficient_microvolt_per_K": {"300 K": [-34, -37, -44, -15], "600 K": [-31, -34, -53, -30], "900 K": [-25, -27, -45, -45]}, "seebeck_coefficient_with_scattering_by_density_of_states_microvolt_per_K": {"300 K": [-56, -55, -37, 12], "600 K": [-58, -57, -48, 11], "900 K": [-51, -51, -46, 8]}, "seebeck_coefficient_by_axis_microvolt_per_K": {"a": {"300 K": [9, 6, -17, 0], "600 K": [28, 25, -5, -12], "900 K": [42, 40, 18, -35]}, "c": {"300 K": [-56, -57, -52, -18], "600 K": [-57, -59, -71, -34], "900 K": [-53, -55, -68, -47]}}, "conductivity_over_relaxation_time_1e18_per_ohm_m_s": {"300 K": [14, 15, 20, 62], "600 K": [19, 19, 23, 60], "900 K": [25, 25, 27, 58]}, "conductivity_over_relaxation_time_by_axis_1e18_per_ohm_m_s": {"a": {"300 K": [7.2, 7.2, 7.6, 16], "600 K": [9.0, 8.9, 8.9, 16], "900 K": [11, 11, 11, 15]}, "c": {"300 K": [29, 30, 45, 150], "600 K": [40, 40, 50, 150], "900 K": [52, 53, 59, 140]}}, "undoped_seebeck_coefficient_microvolt_per_K": {"300 K": -34, "600 K": -30, "900 K": -25}, "undoped_seebeck_coefficient_with_scattering_by_density_of_states_microvolt_per_K": {"300 K": -56, "600 K": -58, "900 K": -51}, "undoped_seebeck_coefficient_by_axis_microvolt_per_K": {"a": {"300 K": 9, "600 K": 28, "900 K": 42}, "c": {"300 K": -56, "600 K": -57, "900 K": -53}}, "undoped_conductivity_over_relaxation_time_1e18_per_ohm_m_s": {"300 K": 14, "600 K": 19, "900 K": 25}, "undoped_conductivity_over_relaxation_time_by_axis_1e18_per_ohm_m_s": {"a": {"300 K": 7.2, "600 K": 9.0, "900 K": 11}, "c": {"300 K": 29, "600 K": 40, "900 K": 52}}, "undoped_carriers_of_each_sign_per_cm3": {"300 K": 5.2e+19, "600 K": 9e+19, "900 K": 1.5e+20}, "fermi_level_above_the_conduction_band_bottom_eV": {"300 K": [0.1, 0.1, 0.15, 0.46], "600 K": [0.11, 0.11, 0.15, 0.45], "900 K": [0.12, 0.13, 0.16, 0.43]}, "conductivity_mass_in_electron_masses": {"300 K": [0.13, 0.14, 0.17, 0.46], "600 K": [0.18, 0.18, 0.21, 0.47], "900 K": [0.24, 0.24, 0.26, 0.49]}, "seebeck_mass_in_electron_masses": {"300 K": [0.44, 0.44, 0.45, 0.49], "600 K": [0.47, 0.47, 0.48, 0.5], "900 K": [0.5, 0.5, 0.51, 0.53]}, "highest_power_factor_over_relaxation_time_1e10_W_per_m_K2_s": {"300 K": 4.0, "600 K": 10, "900 K": 15}, "doping_at_that_power_factor_per_cm3": {"300 K": 1e+20, "600 K": 3e+20, "900 K": 5e+20}, "seebeck_coefficient_at_that_power_factor_microvolt_per_K": {"300 K": -42, "600 K": -56, "900 K": -59}, "overlap_of_these_bands_eV": 0.19}, "ground_state": {"method": "r²SCAN", "program": "our DFT code", "energy_above_hull_meV_per_atom": 0, "magnetic_order_without_4f_moments": "none"}, "notes_on_the_results": {"notes": ["The undoped crystal's own electrons and holes change the coefficient by 10 μV/K or more up to 10²⁰ per cm³ at 300 K, up to 10²⁰ at 600 K and up to 10²⁰ at 900 K, and the second set's often at heavier doping and lower temperature too. Those values hang on the overlap, and on giving electrons and holes the same relaxation time. r²SCAN can close a real gap. In our DFT code and without spin–orbit coupling, HSE06 gives these bands no gap.", "The bands have an overlap of 0.19 eV, against an overlap of 0.17 eV without spin–orbit coupling. A narrow gap or an overlap can change much with the method, and these results with it. The 4f electrons of Er are held in the core. That leaves out their moments, which would scatter the carriers, and their levels, which may lie in the gap and trap them.", "Within 0.3 eV of their bottom, the conduction bands have minima at a point near k = (0.15, 0.13, 0) (6 valleys). Here k is in the reciprocal axes of the conventional cell. Valleys with a barrier of under 15 meV between them count as one.", "If the real crystal has a gap, even HSE06 may leave it too narrow or closed, since the structure was relaxed without one, which can move the bonds that set it.", "The undoped values hang on the overlap, and the coefficient above all on the assumption that electrons and holes have the same relaxation time.", "The highest power factor is sought among the dopings of 10¹⁷ to 10²¹ per cm³ that give the coefficient the carriers' own sign, and leave the Fermi level within 0.5 eV of the overlap. At 300, 600 and 900 K its coefficient is under 100 μV/K in size, so the carriers' own conduction of heat would leave a poor thermoelectric.", "The remaining notes are on the crystal's structure and ground state.", "Learned potentials relaxed some other structures of this formula and put them higher, and DFT didn't calculate them, so one may still be lower.", "The ground state's bands, in r²SCAN, touch or overlap only slightly, and that functional can close a real gap."]}, "run_times": {"this_property": ["VASP, r²SCAN single point, 2 runs (9 atoms): 79 s (45 k-points, light settings) and 3.8 min (360 k-points) on 4 vCPUs.", "VASP, r²SCAN single point with band energies (9 atoms, 360 k-points, bands at 320 k-points): 11 min on 16 vCPUs (AMD EPYC).", "VASP, r²SCAN+SOC single point with band energies, 4 runs (9 atoms, 360 k-points): from 25 min (bands at 30 k-points) to 64 min (bands at 212 k-points) on 16 vCPUs (AMD EPYC), summing to 2.6 h.", "BoltzTraP2, band interpolation and Boltzmann transport (9 atoms, 18 bands, 363 irreducible k-points): 22 s on 4 vCPUs (AMD EPYC).", "BoltzTraP2, band interpolation and search for valleys (9 atoms, 18 bands, 363 irreducible k-points): 16 s on 4 vCPUs (AMD EPYC).", "Together these used 44 vCPU-hours."]}}